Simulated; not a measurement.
{"series": "Permittivity and gap: perovskite BaTiO₃ with 4 La for Ba and 4 M for Ti in 8 formula units, with its cations in a quasi-random order, stress-free", "what_changes": "M", "about": "These values are gathered from the members' own records, and the series may have further members that aren't given here. A pair of members is compared in the methods that have both. The methods disagree on it if two put it in opposite orders, each by more than any stated margin, and it's otherwise too close to tell if one is within that margin. Signs are counted likewise. A percentage is null where the mean size is within the margin. Agreement between methods doesn't show that they're right.", "quantities": [{"quantity": "1000 over the mean static permittivity", "methods_and_checks": ["DFT in VASP at 0 K, in small ordered cells, from structures that the learned potential PET-MAD proposed. Each functional has its own relaxations. A ferroelectric cell's permittivity is that of one frozen domain. So a dopant or strain that makes it more polar can lower it here, and yet raise it at room temperature, by bringing the Curie point nearer. No such permittivity has a check against measurements. Of the checks against measurements that bear on such cells, r²SCAN+rVV10 passed 2 and missed 3, as the members' records say. It missed the check of changes with doping and alloying. A doped cell is one arrangement in one shape of cell, either of which can decide the sign of a change."], "members": [{"member": "Al", "note": "As the cell repeats, its added La and Al atoms form an endless network of sites under 4 Å apart. By formal charges, its ions' shifts give a polarisation in µC/cm² of 1.5 in r²SCAN+rVV10, 0.8 in PBEsol and 1 in the LDA. Its own record lists a doubt.", "r²SCAN+rVV10": 15.9, "PBEsol": 12.3, "LDA": 16.1}, {"member": "Ga", "note": "As the cell repeats, its added La and Ga atoms form an endless network of sites under 4 Å apart. By formal charges, its ions' shifts give a polarisation in µC/cm² of 5.8 in r²SCAN+rVV10, 6.5 in PBEsol and 5 in the LDA. Its own record lists a doubt.", "r²SCAN+rVV10": 13.3, "PBEsol": 13.1, "LDA": 15.9}, {"member": "Sc", "note": "As the cell repeats, its added La and Sc atoms form an endless network of sites under 4 Å apart. By formal charges, its ions' shifts give a polarisation in µC/cm² of 15.1 in r²SCAN+rVV10, 17 in PBEsol and 14.7 in the LDA. Its own record lists a doubt.", "r²SCAN+rVV10": 20.3, "PBEsol": 18.8, "LDA": 18.5}], "agreement": {"margin": 0.4, "all methods": {"on_each_member's_sign": {"agree": 3, "disagree": 0}, "on_each_pair's_order": {"agree": 2, "disagree": 1}}, "PBEsol against r²SCAN+rVV10": {"on_each_member's_sign": {"agree": 3, "disagree": 0}, "on_each_pair's_order": {"agree": 2, "disagree": 1}, "mean_difference": -1.77, "mean_absolute_difference_as_percent_of_the_mean_size": 10.7, "mean_absolute_difference_in_changes_between_members_as_percent_of_their_mean_size": 48.6}, "LDA against r²SCAN+rVV10": {"on_each_member's_sign": {"agree": 3, "disagree": 0}, "on_each_pair's_order": {"agree": 2, "disagree": 0, "too_close_to_tell": 1}, "mean_difference": 0.333, "mean_absolute_difference_as_percent_of_the_mean_size": 9.3, "mean_absolute_difference_in_changes_between_members_as_percent_of_their_mean_size": 62.9}}}, {"quantity": "the permittivity between fields of ±1 MV/cm along the most polarisable axis", "methods_and_checks": ["DFT in VASP at 0 K, in small ordered cells, from structures that the learned potential PET-MAD proposed. Each functional has its own relaxations. Of the checks against measurements that bear on such cells, r²SCAN+rVV10 passed none and missed 1, as the members' records say. A doped cell is one arrangement in one shape of cell, either of which can decide the sign of a change."], "members": [{"member": "Al", "note": "As the cell repeats, its added La and Al atoms form an endless network of sites under 4 Å apart. Its own record lists a doubt.", "r²SCAN+rVV10": 75.3, "PBEsol": 105.0, "LDA": 76.9}, {"member": "Ga", "note": "As the cell repeats, its added La and Ga atoms form an endless network of sites under 4 Å apart. Its own record lists a doubt.", "r²SCAN+rVV10": 72.1, "PBEsol": 75.4, "LDA": 60.4}, {"member": "Sc", "note": "As the cell repeats, its added La and Sc atoms form an endless network of sites under 4 Å apart. Its own record lists a doubt.", "r²SCAN+rVV10": 53.0, "PBEsol": 56.1, "LDA": 111.0}], "agreement": {"margin": 2.3, "all methods": {"on_each_member's_sign": {"agree": 3, "disagree": 0}, "on_each_pair's_order": {"agree": 1, "disagree": 2}}, "PBEsol against r²SCAN+rVV10": {"on_each_member's_sign": {"agree": 3, "disagree": 0}, "on_each_pair's_order": {"agree": 3, "disagree": 0}, "mean_difference": 12.0, "mean_absolute_difference_as_percent_of_the_mean_size": 18.0, "mean_absolute_difference_in_changes_between_members_as_percent_of_their_mean_size": 119.3}, "LDA against r²SCAN+rVV10": {"on_each_member's_sign": {"agree": 3, "disagree": 0}, "on_each_pair's_order": {"agree": 1, "disagree": 2}, "mean_difference": 16.0, "mean_absolute_difference_as_percent_of_the_mean_size": 35.6, "mean_absolute_difference_in_changes_between_members_as_percent_of_their_mean_size": 312.6}}}, {"quantity": "the gap, in eV", "methods_and_checks": ["DFT in VASP at 0 K, in small ordered cells, from structures that the learned potential PET-MAD proposed. Each functional has its own relaxations, but for the hybrids and any G₀W₀, which are on the r²SCAN+rVV10 structures. Of the checks against measurements that bear on such cells, HSE06 passed 1 and missed none, as the members' records say. A doped cell is one arrangement in one shape of cell, either of which can decide the sign of a change."], "members": [{"member": "Al", "note": "As the cell repeats, its added La and Al atoms form an endless network of sites under 4 Å apart. Its own record lists a doubt.", "r²SCAN+rVV10": 2.58, "PBEsol": 2.24, "LDA": 2.23, "HSE06": 3.72, "dielectric-dependent hybrid": 3.83}, {"member": "Ga", "note": "As the cell repeats, its added La and Ga atoms form an endless network of sites under 4 Å apart. Its own record lists a doubt.", "r²SCAN+rVV10": 2.85, "PBEsol": 2.49, "LDA": 2.45, "HSE06": 4.03, "dielectric-dependent hybrid": 4.09}, {"member": "Sc", "note": "As the cell repeats, its added La and Sc atoms form an endless network of sites under 4 Å apart. Its own record lists a doubt.", "r²SCAN+rVV10": 3.02, "PBEsol": 2.63, "LDA": 2.49, "HSE06": 4.2, "dielectric-dependent hybrid": 4.29}], "agreement": {"margin": 0.02, "all methods": {"on_each_member's_sign": {"agree": 3, "disagree": 0}, "on_each_pair's_order": {"agree": 3, "disagree": 0}}, "PBEsol against r²SCAN+rVV10": {"on_each_member's_sign": {"agree": 3, "disagree": 0}, "on_each_pair's_order": {"agree": 3, "disagree": 0}, "mean_difference": -0.363, "mean_absolute_difference_as_percent_of_the_mean_size": 12.9, "mean_absolute_difference_in_changes_between_members_as_percent_of_their_mean_size": 11.4}, "LDA against r²SCAN+rVV10": {"on_each_member's_sign": {"agree": 3, "disagree": 0}, "on_each_pair's_order": {"agree": 3, "disagree": 0}, "mean_difference": -0.427, "mean_absolute_difference_as_percent_of_the_mean_size": 15.1, "mean_absolute_difference_in_changes_between_members_as_percent_of_their_mean_size": 40.9}, "HSE06 against r²SCAN+rVV10": {"on_each_member's_sign": {"agree": 3, "disagree": 0}, "on_each_pair's_order": {"agree": 3, "disagree": 0}, "mean_difference": 1.17, "mean_absolute_difference_as_percent_of_the_mean_size": 41.4, "mean_absolute_difference_in_changes_between_members_as_percent_of_their_mean_size": 9.1}, "dielectric-dependent hybrid against r²SCAN+rVV10": {"on_each_member's_sign": {"agree": 3, "disagree": 0}, "on_each_pair's_order": {"agree": 3, "disagree": 0}, "mean_difference": 1.25, "mean_absolute_difference_as_percent_of_the_mean_size": 44.5, "mean_absolute_difference_in_changes_between_members_as_percent_of_their_mean_size": 6.8}}}]}